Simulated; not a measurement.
{"formula": "Li4Ce3Ge4", "space_group": "Immm", "property": "magnetic ground state among collinear orders", "method": {"name": "r²SCAN", "program": "dft", "known_error": "On compounds of Ce, Yb and the actinides in our tests, it told rightly whether a magnet has a net moment or is an antiferromagnet in 29 of 41, and gave moments to 30 of 43 that have no magnetic order."}, "notes": ["The moments are spins alone, and a site's is that within a sphere whose radius is about 0.4 of its atom's shortest bond.", "A label such as Ce1 counts that element's sites, in the structure's order.", "r²SCAN leaves the 4f electron of trivalent Ce at the Fermi level, which can make an insulator a metal. A partly filled 4f shell has several states in r²SCAN, and a calculation can end in one that is up to 0.1 eV per atom above the lowest.", "r²SCAN can give a metal moments that are too large, or that the real one lacks, and can choose the wrong order.", "The moment on Ce is the spin alone, without the orbital moment, which opposes the spin and is usually larger."], "caution": "Some of these results are doubtful; see the notes after them.", "structure": {"cell": {"a": 4.458, "b": 6.872, "c": 14.715}, "sites": [["Li", "8l", 0, 0.3102, 0.3291], ["Ce", "2a", 0, 0, 0], ["Ce", "4j", 0.5, 0, 0.3672], ["Ge", "4h", 0, 0.1831, 0.5], ["Ge", "4i", 0, 0, 0.213]], "relaxed_in": "r²SCAN", "starting_structure": "a measured one from the Crystallography Open Database"}, "values": {"magnetic_order": "antiferromagnetic", "kind_of_order_is_decided_in_this_method": false, "net_moment_μB_per_formula_unit": 0.0, "site_moments_μB": {"Ce1": [0.89, -0.89], "Ce2": [0.92, -0.92]}, "list_of_orders": [{"order": "spins opposed in none of the Ce2–Ce2 pairs at 3.89 Å, half of the Ce1–Ce2 pairs at 3.96 Å, all of the Ce1–Ce1 pairs at 4.43 Å and half of the Ce1–Ce2 pairs at 5.81 Å", "energy_meV_per_magnetic_atom": -44}, {"order": "the ground state's order (spins opposed in all of the Ce2–Ce2 pairs at 3.89 Å, half of the Ce1–Ce2 pairs at 3.96 Å, all of the Ce1–Ce1 pairs at 4.43 Å and half of the Ce1–Ce2 pairs at 5.81 Å)", "energy_meV_per_magnetic_atom": -38}, {"order": "spins opposed in all of the Ce2–Ce2 pairs at 3.89 Å, half of the Ce1–Ce2 pairs at 3.96 Å, none of the Ce1–Ce1 pairs at 4.43 Å and all of the Ce1–Ce2 pairs at 5.81 Å", "energy_meV_per_magnetic_atom": -34}, {"order": "spins opposed in none of the Ce2–Ce2 pairs at 3.89 Å, all of the Ce1–Ce2 pairs at 3.96 Å, none of the Ce1–Ce1 pairs at 4.43 Å and all of the Ce1–Ce2 pairs at 5.81 Å", "energy_meV_per_magnetic_atom": 0}]}, "ground_state": {"method": "r²SCAN", "program": "dft", "energy_above_hull_meV_per_atom": 0}, "notes_on_the_results": {"notes": ["By their coarse meshes of k-points, the list's energies can be several meV off.", "The magnetic order is undecided, since the lowest states are too close to rank with confidence. One of them has a net moment of 0.8 μB per formula unit, and the values are for another. Spins are opposed in all of the Ce2–Ce2 pairs at 3.91 Å and in half of the Ce1–Ce2 pairs at 3.95 Å.", "This is the lowest state found from 13 collinear starts. The list's distances and energies, per Ce, are from rougher runs with fewer k-points, on the structure relaxed from parallel spins. With the two compared states relaxed and with the full k-points, this state lies 51 meV per Ce below parallel spins. The order that is lowest in the list ends 6.1 meV per Ce above this one. The list leaves out further states, from −33 up.", "In our runs on such 4f spins, the parallel order and the best opposed one mostly lie within a few meV, so a difference this large probably comes from another filling of the 4f orbitals. So the order is in doubt.", "In its magnetic order, a distortion shifts atoms by up to 0.02 Å, which is averaged out in the structure that is given."]}}